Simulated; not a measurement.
{"fragment": "WOCl4", "formula": "WOCl4", "covered_by": "I*, 7 in the cell, or 5.6 a nm²", "face": "tetragonal WSi₂(112)", "about": "Part of a network of reactions for the thermal atomic layer deposition of WSi2 on itself. The slab was cut from the crystal at rev-vdW-DF2's lattice (a = 3.226, c = 7.858 Å), and is 8.4 Å thick, with its lowest 57% of atoms held and Si outermost. In rev-vdW-DF2 it had the lowest surface energy of 19 endings of 9 low-index faces that aren't polar, each in its smallest cell, at chemical potentials midway between those of the film's equilibria with its two neighbouring solids. In rev-vdW-DF2's tests of this slab with Cl, CO and an adatom, a finer k-mesh than the energies' moved an energy of adsorption by up to 0.005 eV (0.3%), a wider cell (where the site was the same) by 0.04 eV (2.4%), and more held layers by 0.09 eV (5.5%), where the percentages are of those energies' mean size. Its outer atoms shift off their symmetric places, in patterns that lie within 0.02 eV a cell of one another. The film is taken to be this form of the crystal, though it may grow in another, or be amorphous.", "method": "Plane-wave PAW DFT in our DFT code. rev-vdW-DF2 made the structures and vibrations, from starts that learned potentials proposed, and r²SCAN+rVV10, optB88-vdW and RPBE are single points on those structures. optB88-vdW is close kin to rev-vdW-DF2, so their agreement shows little. RPBE has no dispersion, so it binds large fragments too weakly, to the slab and to each other. A star marks what is adsorbed. Energies are electronic, with no zero-point energy unless they say so. PET-MAD ran with D3 dispersion. The slab is W24Si60, with its lowest 48 atoms held, in a cell of 1.24 nm² by 27.5 Å, with a dipole correction. Its k-mesh is 2×2 shifted for structures and 3×3 for energies, which are extrapolated from a Gaussian smearing of 0.2 eV. Each energy had a search for lower electronic states. rev-vdW-DF2's also tested for a magnet, and the other methods have spin only where it found one. In a bond or a structure the slab's atoms are marked (s) and the layer's (l), and z is from the slab's highest atom under the layer alone. Atoms count as bonded within 1.22 times the sum of their covalent radii plus 0.1 Å, and hollows of different stacking aren't told apart. Wavenumbers are with the slab held still, so by the reduced mass the stretch of a bond to one of its atoms is too low, by up to about half where that atom is much the lighter. The layer is held still too, so the stretch of a heavy atom's bond to one of its light atoms can be several times too low. The layer's copies are spectators, and whatever the equation names is added to them. Every structure has that same count, which stay whole on the slab but are arranged anew, and its energy is taken against the layer alone, as its own search arranged it, which needn't be the lowest way. What is added can squeeze the spectators into the rest of a small cell, which can cost more than on a wide face at this coverage. Only a metal atom that is added, bare or in a complex, may bond to spectators, and not if one of its ligands is their like. Any other bond to one counts as another species, and so as another step. Whether such a layer would form, or last at a process's temperature, isn't tested here.", "the_layer_alone_in_rev-vdW-DF2": {"copies_by_their_bonds": {"I to 1 Si": 6, "I to 2 Si and 1 W": 1}, "it_rebuilds_the_face": "It moves atoms of the slab by up to about 1.4 Å."}, "known_errors": ["Against 9 binding energies of H, O and small molecules on Ru, Rh and Ir, derived from measurements, the mean absolute error was 0.33 eV (29% of the mean size) in rev-vdW-DF2, 0.49 (43%) in r²SCAN+rVV10, 0.33 (29%) in optB88-vdW and 0.29 (25%) in RPBE. In rev-vdW-DF2, all of them were too strong. RPBE's error is mostly that of NH₃ and two alkanes, which it binds too weakly or not at all. In rev-vdW-DF2, 7 differences between them of over 0.2 eV (0.61 on average) were 25% off, and 100% had the right sign. So rev-vdW-DF2 missed our pass mark (0.2 eV and 25%, with differences under 50% off and 85% right in sign). Trends between faces are barely tested. No measured case had a halogen, a precursor or a large ligand, or was on Mo or a compound.", "In all 26 whole reactions that were checked against tabulated enthalpies (of metal halides, carbonyls and RuO₄), all four methods put the way from the gaseous precursor to the film too far uphill, by a mean 1.6 to 1.9 eV a molecule (47% to 57% of the mean size). Their spread doesn't show this error, and how it's shared among the steps is unknown.", "That check is of clean faces. Among spectators only two values were checked, water's binding among O on Ru and CO's barrier to burning among O on Rh (with 0.44 of a layer, against the measured 0.5), and the mean absolute error was 0.18 eV (20% of the mean size) in rev-vdW-DF2, 0.33 (37%) in r²SCAN+rVV10, 0.18 (21%) in optB88-vdW and 0.27 (30%) in RPBE. These are too few for a pass.", "A lower arrangement may exist. A fragment that is no step's reactant has seldom had such a start.", "Of 161 random states and tops on covered faces, a search twice as long from another seed found one lower by over 0.1 eV for 29 (18%), by 1.12 eV at most, and only a higher one for 25. It found one for 1 of the 2 that had none.", "In 14 random cases with no spin in the narrower cells, VASP's r²SCAN+rVV10 gave the saddles' heights over their two ends within 0.008 eV of this program's on average (1.0% of their mean size), and 0.04 eV at worst."], "search": "The learned potential PET-MAD relaxed 112 starts, and then 64 changes to the lowest. The starts brought the free molecule down onto the layer or into a hole in it, or took its poses from the clean face, so a lower form may lie behind a barrier. One more had DFT's state on the clean face, held while the spectators settled. Some were set aside, as one of the slab's atoms left its site (9 starts); two spectators came within bonding distance (4 starts); a spectator rose out of contact with the slab (4 starts). Another learned potential relaxed the lowest again. DFT relaxed 6 of the proposed structures.", "reaction": "WOCl4(g) → WOCl4*", "its_energy_eV": {"covered": {"rev-vdW-DF2": -0.72, "r²SCAN+rVV10": -1.01, "optB88-vdW": -0.86, "RPBE": 1.26, "range": "2.27 eV, 236% of their mean size (0.29 eV without RPBE)", "signs": "differ, but only by RPBE's"}, "clean": {"rev-vdW-DF2": -2.32, "r²SCAN+rVV10": -2.55, "optB88-vdW": -2.41, "RPBE": -0.83}}, "rise_from_the_clean_face_eV": {"rev-vdW-DF2": 1.61, "r²SCAN+rVV10": 1.55, "optB88-vdW": 1.55, "RPBE": 2.08, "range": "0.53 eV, 31% of their mean size (0.06 eV without RPBE)", "signs": "agree"}, "in_rev-vdW-DF2": {"bonded": "O to 1 Si; W to a spectator's I", "bonded_on_the_clean_face": "W to 1 Si and 1 W; Cl to 1 Si; O to 1 Si", "bonds_to_the_slab_Å": {"O6–Si(s)": [1.68]}, "own_bonds_Å": {"W1–Cl2": 2.35, "W1–Cl3": 2.32, "W1–Cl4": 2.27, "W1–Cl5": 2.3, "W1–O6": 1.85}, "bader_charge_e": -0.95, "bader_charges_e": {"W1": 2.24, "Cl2": -0.52, "Cl3": -0.49, "Cl4": -0.43, "Cl5": -0.47, "O6": -1.29}, "work_function_eV": {"the_layer_alone": 5.13, "with_it": 5.38}, "moment_of_the_cell_μB": 0.6, "to_the_nearest_spectators_Å": ["W1–I(l) 2.95", "Cl2–I(l) 3.59", "Cl2–I(l) 3.69"], "structure_Å": "W1 0.00 0.00 3.15; Cl2 -0.06 -2.27 2.52; Cl3 -0.03 2.24 3.74; Cl4 2.16 -0.17 3.82; Cl5 -1.04 -0.61 5.11; O6 0.24 0.34 1.34; Si(s) 0.27 0.13 -0.32; I(l) -2.81 0.42 2.35; I(l) 1.22 -5.38 1.26; I(l) -3.59 -3.31 2.23"}, "notes": ["WOCl4* is bound differently on the clean face (W to 1 Si and 1 W; Cl to 1 Si; O to 1 Si), so the two faces' values are of unlike states."], "doubts": ["Some of these results are doubtful; see the notes after them."], "notes_on_the_results": {"doubts": ["WOCl4*, with the layer, moves an atom of the slab by about 0.84 Å, so it doesn't simply lie on the face as that was cut.", "In rev-vdW-DF2 1 of 5 starts of WOCl4* on the clean face didn't stay as they were. The lowest of those became WOCl2* + 2 Cl*, 1.57 eV below the given state, which may be short-lived."]}, "run_times": ["a search for a fragment's layers with the learned potential PET-MAD (102 atoms): 2,948 s on 16 vCPUs (AMD EPYC).", "anneals by molecular dynamics, and relaxations with a learned potential, and not DFT (91 atoms): 115 s on one shared H100.", "relaxations with a learned potential, and not DFT, 2 runs (91 to 97 atoms): 1 to 2 s each on one shared H100.", "rev-vdW-DF2 relaxation of a slab in our DFT code, 11 runs (91 to 97 atoms): 81 to 679 s each on 16 vCPUs (AMD EPYC, Intel Xeon).", "rev-vdW-DF2 single point on a slab in our DFT code, with a search for lower electronic states, 4 runs (91 to 97 atoms): 22 to 322 s each on 16 vCPUs (AMD EPYC).", "a search for a fragment's poses with the learned potential PET-MAD (90 atoms): 871 s on 16 vCPUs (AMD EPYC).", "a search for a fragment's poses among spectators with the learned potential PET-MAD (97 atoms): 753 s on 16 vCPUs (Intel Xeon).", "a search for spectators' places around a held fragment with the learned potential PET-MAD (97 atoms): 387 s on 16 vCPUs (Intel Xeon).", "r²SCAN+rVV10 single point on a slab in our DFT code, with a search for lower electronic states, 2 runs (91 to 97 atoms): 123 to 1,039 s each on 16 vCPUs (AMD EPYC, Intel Xeon).", "optB88-vdW single point on a slab in our DFT code, with a search for lower electronic states, 2 runs (91 to 97 atoms): 58 to 203 s each on 16 vCPUs (AMD EPYC, Intel Xeon).", "RPBE single point on a slab in our DFT code, with a search for lower electronic states, 2 runs (91 to 97 atoms): 47 to 197 s each on 16 vCPUs (AMD EPYC).", "rev-vdW-DF2 force constants of an adsorbate by finite differences in our DFT code (97 atoms): 1,117 s on 16 vCPUs (AMD EPYC)."]}